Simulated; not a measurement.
{"formula": "V4O5F7", "space_group": "P1", "property": "effective masses", "method": {"name": "r²SCAN+U without spin–orbit coupling or phonons, as the bare bands' conductivity masses, averaged over each edge's carriers at 300 K", "program": "The DFT code and BoltzTraP2 26.3.1"}, "notes": ["A carrier's mass is the harmonic mean over directions.", "The distance to the next band is the least at one k-point, among the states within 0.1 eV of the edge.", "The moments are held in their order, which a real crystal may have lost at 300 K. Another order, even of nearly the same energy, can halve or double a heavy mass.", "Values are capped at 50 mₑ. A heavier mass is only rough, and the interpolation's noise can make it far too light.", "These masses can depend strongly on the U, and with the same U two codes differed by a quarter in one of our tests. Real carriers in such a crystal may hop as small polarons, which are left out.", "The remaining notes are on the crystal's structure and ground state.", "In our tests on five chlorides and bromides, the gap in r²SCAN with a U was up to 1.5 eV too narrow. We have tested no fluoride, whose gap may be several eV too narrow.", "r²SCAN+U can choose the wrong magnetic order, or give one to a crystal that really has none.", "A U can give moments to a compound with one d electron that really has none, as it does the metal SrVO₃, and VO₂, whose ions really pair.", "With a U, an order of the d orbitals can distort a crystal far more than it really does."], "caution": "Some of these results are doubtful; see the notes after them.", "structure": {"cell": {"a": 5.102, "b": 5.274, "c": 8.933, "alpha": 73.2, "beta": 89.78, "gamma": 61.09}, "sites": [["V", "1a", 0, 0, 0], ["V", "1a", 0.204, 0.5708, 0.7537], ["V", "1a", 0.5059, 0.0668, 0.5], ["V", "1a", 0.7807, 0.517, 0.2591], ["O", "1a", 0.1322, 0.2866, 0.3465], ["O", "1a", 0.1992, 0.8127, 0.8826], ["O", "1a", 0.6217, 0.305, 0.4122], ["O", "1a", 0.8424, 0.7998, 0.0863], ["O", "1a", 0.8478, 0.7924, 0.669], ["F", "1a", 0.1613, 0.3016, 0.9323], ["F", "1a", 0.2923, 0.2707, 0.6459], ["F", "1a", 0.3179, 0.8212, 0.1682], ["F", "1a", 0.3545, 0.7752, 0.592], ["F", "1a", 0.6672, 0.3007, 0.8419], ["F", "1a", 0.6973, 0.7981, 0.3768], ["F", "1a", 0.7661, 0.3118, 0.1206]], "relaxed_in": "r²SCAN+U (U = 1 eV on V)", "starting_structure": "a calculated one from the Alexandria database"}, "values": {"electron_mass_mₑ": 2.0, "electron_masses_by_direction_mₑ": {"at 3° from a": 0.99, "at 28° from [01−1]": 2.2, "at 17° from [1−1−1]": "over 50"}, "electron_density_of_states_mass_mₑ": 3.7, "effective_density_of_conduction_states_at_300_K_per_cm3": 1.8e+20, "distance_to_the_next_conduction_band_of_its_spin_eV": 0.42, "hole_mass_mₑ": 37, "hole_masses_by_direction_mₑ": {"at 9° from [11−1]": 18, "at 20° from [011]": 39, "at 26° from the normal to the bc plane": "over 50"}, "hole_density_of_states_mass_mₑ": 22, "effective_density_of_valence_states_at_300_K_per_cm3": 2.6e+21, "distance_to_the_next_valence_band_of_its_spin_eV": 0.03}, "ground_state": {"method": "r²SCAN+U", "program": "dft", "energy_above_hull_meV_per_atom": 5, "magnetic_order": "antiferromagnetic"}, "notes_on_the_results": {"notes": ["Electrons: 0.99 mₑ at 3° from a, 2.19 at 28° from [01−1] and 1100 at 17° from [1−1−1], with a harmonic mean of 2.04. Their density-of-states mass, with all bands and valleys, is 3.65 mₑ. At the edge's own wavevector, the next band of its spin lies 0.51 eV higher. Among the states within 0.1 eV of the edge, that vertical distance falls to about 0.42 eV.", "Holes: 18.4 mₑ at 9° from [11−1], 38.8 at 20° from [011] and 2200 at 26° from the normal to the bc plane, with a harmonic mean of 37.2. Their density-of-states mass, with all bands and valleys, is 21.8 mₑ. At the edge's own wavevector, the next band of its spin lies 0.12 eV lower. Among the states within 0.1 eV of the edge, that vertical distance falls to about 0.03 eV.", "HSE06 puts a band edge in another valley, so the masses may differ from these.", "The gap of these bands, 1.13 eV, is well under HSE06's, 2.65, but HSE06 can overstate the gaps of such compounds, so either may be the nearer.", "The magnetic cell is twice as large as the crystal's primitive cell. That folds the bands, so the next band can be the same one, brought from another wavevector.", "The remaining notes are on the crystal's structure and ground state.", "The crystal's relaxation began in space group C2 with 16 atoms in the primitive cell, and didn't keep that symmetry."], "on_the_method": {"known_error": "We have no test on magnets or on bands as narrow as its holes', whose masses depend strongly on the functional and the U, and whose real carriers often hop as small polarons."}}, "run_times": {"this_property": ["r²SCAN+U single point with band energies, 5 runs (32 atoms, 128 k-points, spin-polarised): from 2.2 min (bands at 68 k-points) to 5.9 min (bands at 296 k-points) on 16 vCPUs, summing to 17 min.", "BoltzTraP2, band interpolation and Boltzmann transport (32 atoms, 8 bands, 585 irreducible k-points): 6 s on 4 vCPUs (AMD EPYC).", "Together these used 4.5 vCPU-hours."]}}